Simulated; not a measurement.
{"formula": "Cs3Mo6O2(PO4)2(P2O7)4", "space_group": "P-1", "property": "orbital make-up of the electronic states", "method": {"name": "r²SCAN+U (U = 2.7 eV on Mo), with Löwdin's projections of the states", "program": "our DFT code", "known_error": "In our tests on eleven compounds of Cr to Ni, VASP's U, which acts on other orbitals than our DFT code's, gave the d states 1 to 9 points more of the valence edge, in one made the lowest empty state another band's, and moved the d states' centre up by up to 0.4 eV and the anion's p down by up to 0.6 in the five where those were compared, while another choice of orbitals often changes a share by 10 to 60% of itself."}, "notes": ["Our DFT code projects the states on free atoms' orbitals, made orthogonal by Löwdin's method, and our own script averages over energy, so counts and shares are approximate.", "A shell's centre is the mean energy of the middle 80% of its filled states, over all its element's atoms, and its marks are the means around their 10% and 90% points. Its count includes its share of the bonds, so a formally empty shell has one too.", "What a shell has below the lowest energy that is counted, as in the 2s bands of N, O and F, is left out, so its count can be short.", "Energies are from the Fermi level, and states are counted down to −12 eV, or −17 for Cs 5p. A shell may have gaps between its marks, so its centre is a mean and needn't be a level. Weight in a distant band can pull a mark far out, and the centre too.", "The U lowers the filled states of the shell that it acts on and raises the empty ones, so these figures depend on its size.", "Densities of states are of both spins, and are converged to about 5%, except beside narrow peaks and in dips. Those at the Fermi level are averaged over about 0.1 eV, so beside a steep edge they take in its tail.", "The empty d shell of Cs isn't projected on, though those of Ca, Sr and Ba are. So the other atoms' figures take in part of that weight, and can read up to about a fifth higher than they would beside one of those three.", "The rest of the states lies in shells that aren't named, such as most elements' outer s, or in no orbital, as between the atoms. Most metals' empty p shells aren't projected on, so their neighbours' counts and shares take in part of that weight.", "These states are calculated without spin–orbit coupling, which would split Cs 5p.", "The remaining notes are on the crystal's structure and ground state.", "r²SCAN+U can choose the wrong magnetic order, or give one to a crystal that really has none."], "caution": "The crystal's structure or ground state is in some doubt; see the notes after the results.", "values": {"filled_shells": {"Cs 5p": {"electrons_per_atom": 6.0, "centre_eV": -7.83, "lower_mark_eV": -8.1, "upper_mark_eV": -6.8}, "Mo 4d": {"electrons_per_atom": 3.8, "centre_eV": -4.28, "lower_mark_eV": -8.3, "upper_mark_eV": -0.8}, "P 3p": {"electrons_per_atom": 1.1, "centre_eV": -7.24, "lower_mark_eV": -9.7, "upper_mark_eV": -4.1}, "O 2p": {"electrons_per_atom": 5.0, "centre_eV": -4.97, "lower_mark_eV": -8.5, "upper_mark_eV": -2.7}}, "states_at_the_fermi_level_per_eV_per_atom": 0.066, "mean_states_per_eV_per_atom_in_ranges_from_the_fermi_level": {"−1.5 to 0 eV": 0.15, "−0.3 to 0 eV": 0.058, "0 to 0.3 eV": 0.058, "0 to 1.5 eV": 0.058}, "shares_at_the_fermi_level_percent": {"Mo 4d": 60, "O 2p": 35, "P 3p": 2, "the rest": 3}, "states_at_the_fermi_level_per_eV_per_atom_of_its_element": {"Mo 4d": 0.37, "P 3p": 0.007, "O 2p": 0.035}}, "structure": {"cell": {"a": 6.473, "b": 9.554, "c": 14.324, "alpha": 89.86, "beta": 91.44, "gamma": 105.96}, "sites": [["Cs", "1a", 0, 0, 0], ["Cs", "2i", 0.0381, 0.3752, 0.2842], ["Mo", "2i", 0.2648, 0.3351, 0.6126], ["Mo", "2i", 0.2832, 0.3697, 0.8639], ["Mo", "2i", 0.3794, 0.0407, 0.2499], ["P", "2i", 0.157, 0.0461, 0.7467], ["P", "2i", 0.2598, 0.7171, 0.1129], ["P", "2i", 0.286, 0.7648, 0.4105], ["P", "2i", 0.4883, 0.7195, 0.9388], ["P", "2i", 0.4945, 0.7032, 0.5753], ["O", "2i", 0.0237, 0.6326, 0.1033], ["O", "2i", 0.0539, 0.674, 0.4127], ["O", "2i", 0.071, 0.0558, 0.2447], ["O", "2i", 0.175, 0.128, 0.6535], ["O", "2i", 0.2129, 0.1489, 0.8313], ["O", "2i", 0.2572, 0.3947, 0.7352], ["O", "2i", 0.2888, 0.8509, 0.1716], ["O", "2i", 0.2952, 0.2848, 0.4753], ["O", "2i", 0.3021, 0.9436, 0.7474], ["O", "2i", 0.3224, 0.9144, 0.3685], ["O", "2i", 0.3354, 0.3178, 0.0019], ["O", "2i", 0.3362, 0.7743, 0.0101], ["O", "2i", 0.3472, 0.5491, 0.573], ["O", "2i", 0.3456, 0.5921, 0.8853], ["O", "2i", 0.3667, 0.7983, 0.5181], ["O", "2i", 0.3914, 0.6145, 0.1439], ["O", "2i", 0.4172, 0.6699, 0.3697], ["O", "2i", 0.4191, 0.1505, 0.1218], ["O", "2i", 0.4653, 0.237, 0.3268]], "relaxed_in": "r²SCAN+U (U = 2.7 eV on Mo)", "starting_structure": "a measured one from the Crystallography Open Database"}, "ground_state": {"method": "r²SCAN+U", "program": "our DFT code", "energy_above_hull_meV_per_atom": 0, "magnetic_order": "ferromagnetic", "kind_of_order_is_decided_in_this_method": false}, "notes_on_the_results": {"notes": ["Within 1.5 eV of the Fermi level the density of states, per eV and atom and averaged over about 0.1 eV, is highest (0.35) at −1.00 eV. It stays above half of that from −1.18 to −0.68 eV. Within 1.5 eV of the Fermi level it is lowest (0.000) at the upper end of that range.", "The remaining notes are on the crystal's structure and ground state.", "The magnetic order is undecided, since the lowest states are too close to rank with confidence.", "The electrons with a U may settle in several states, and this is the lowest that a search found in this cell.", "The ground state's Fermi level lies about 0.2 eV below a gap of about 0.6 eV, with 1 hole between them for every 57 atoms.", "The crystal comes out as a metal with its U, which suits insulators: a U favours moments, and an order of charges or orbitals that would open a gap can be missed."]}, "run_times": {"this_property": ["Our DFT code, r²SCAN+U single point with density of states (57 atoms, 72 k-points, 385-point k-mesh for the density of states, spin-polarised): 20 min on 16 vCPUs (AMD EPYC)."]}}